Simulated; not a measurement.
{"formula": "Mo4Zn5", "space_group": "I4/mmm", "property": "orbital make-up of the electronic states", "method": {"name": "r²SCAN, with Löwdin's projections of the states", "program": "our DFT code", "known_error": "In our tests on 61 crystals, our DFT code and VASP agreed within 0.05 eV on a centre and 1 point on a share nine times in ten, but another choice of orbitals often changes a share by 10 to 60% of itself, and typically moves a centre by 0.1 eV, or by 0.3 for an early metal's d and 0.7 for a metal's p."}, "notes": ["Our DFT code projects the states on free atoms' orbitals, made orthogonal by Löwdin's method, and our own script averages over energy, so counts and shares are approximate.", "A shell's centre is the mean energy of the middle 80% of its filled states, over all its element's atoms, and its marks are the means around their 10% and 90% points. Its count includes its share of the bonds, so a formally empty shell has one too.", "In our tests against measurement (in arXiv:1505.05245 and arXiv:2007.11150), r²SCAN put the d states of Zn and Cd 1.6 to 3.2 eV too high.", "Energies are from the Fermi level, and states are counted down to −17 eV. A shell may have gaps between its marks, so its centre is a mean and needn't be a level. Weight in a distant band can pull a mark far out, and the centre too.", "Densities of states are of both spins, and are converged to about 5%, except beside narrow peaks and in dips. Those at the Fermi level are averaged over about 0.1 eV, so beside a steep edge they take in its tail.", "The rest of the states lies in shells that aren't named, such as most elements' outer s, or in no orbital, as between the atoms. Most metals' empty p shells aren't projected on, so their neighbours' counts and shares take in part of that weight."], "structure": {"cell": {"a": 8.916, "c": 3.313}, "sites": [["Mo", "8i", 0.3317, 0, 0], ["Zn", "2a", 0, 0, 0], ["Zn", "8h", 0.3309, 0.3309, 0]], "relaxed_in": "r²SCAN", "starting_structure": "a calculated one from the Open Quantum Materials Database"}, "values": {"filled_shells": {"Mo 4d": {"electrons_per_atom": 5.6, "centre_eV": -2.65, "lower_mark_eV": -5.2, "upper_mark_eV": -0.9}, "Zn 3d": {"electrons_per_atom": 9.9, "centre_eV": -7.68, "lower_mark_eV": -8.2, "upper_mark_eV": -7.2}}, "states_at_the_fermi_level_per_eV_per_atom": 0.26, "mean_states_per_eV_per_atom_in_ranges_from_the_fermi_level": {"−1.5 to 0 eV": 0.53, "−0.3 to 0 eV": 0.26, "0 to 0.3 eV": 0.32, "0 to 1.5 eV": 0.67}, "shares_at_the_fermi_level_percent": {"Mo 4d": 79, "Zn 3d": 2, "the rest": 19}, "states_at_the_fermi_level_per_eV_per_atom_of_its_element": {"Mo 4d": 0.46, "Zn 3d": 0.009}}, "ground_state": {"method": "r²SCAN", "program": "our DFT code", "energy_above_hull_meV_per_atom": 99, "magnetic_order": "none"}, "notes_on_the_results": {"notes": ["Within 1.5 eV of the Fermi level the density of states, per eV and atom and averaged over about 0.1 eV, is highest (0.89) at the upper end of that range. Within 1.5 eV of the Fermi level it is lowest (0.25) at −0.10 eV."]}, "run_times": {"this_property": ["Our DFT code, r²SCAN single point with density of states (9 atoms, 11×11×11 k-mesh, 21×21×21 k-mesh for the density of states): 23 s on 16 vCPUs (AMD EPYC)."]}}